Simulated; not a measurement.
{"formula": "CdAl2Se4", "space_group": "Fd-3m", "property": "electric field gradients and quadrupole couplings", "method": {"name": "r²SCAN", "program": "dft", "known_error": "In our tests on 74 crystals, 83 quadrupole couplings of various elements lay typically 10% from the measured ones, and within 25% four times in five, though small ones can be far off."}, "notes": ["The gradients are for atoms at rest. Vzz is the tensor's principal value of largest size. A coupling is the size of eQVzz/h, for the isotope's tabulated quadrupole moment Q (Stone, IAEA, INDC(NDS)-0833, 2021).", "The remaining notes are on the crystal's structure and ground state.", "A real form can lie above another if it is made at high pressure or temperature. DFT can also misrank two forms, as r²SCAN puts rutile above anatase, and hcp Co above bcc.", "The gap in r²SCAN is typically 20 to 30% too narrow, by our tests."], "caution": "The crystal's structure or ground state is in some doubt; see the notes after the results.", "values": {"sites": {"Cd": {"Vzz_1e21_V_per_m2": 0.0}, "Al": {"Vzz_1e21_V_per_m2": -0.36, "asymmetry": 0.0, "Vzz_axis": "along ⟨111⟩", "isotope": "27Al", "quadrupole_coupling_size_MHz": 1.27, "highest_NQR_line_MHz": 0.38}, "Se": {"Vzz_1e21_V_per_m2": 2.54, "asymmetry": 0.0}}}, "structure": {"origin_choice": 2, "cell": {"a": 10.865}, "sites": [["Cd", "8a", 0.125, 0.125, 0.125], ["Al", "16d", 0.5, 0.5, 0.5], ["Se", "32e", 0.2636, 0.2636, 0.2636]], "relaxed_in": "r²SCAN", "starting_structure": "a calculated one from the Materials Project"}, "ground_state": {"method": "r²SCAN", "program": "dft", "energy_above_hull_meV_per_atom": 58, "magnetic_order": "none"}, "notes_on_the_results": {"notes": ["Among the atoms of Al, Vzz lies along 4 different directions.", "By Löwdin's projections, Al's p orbital along the axis of Vzz holds 0.58 electrons, and the two across it 0.58 each on average. These counts move charge from anions to cations, so they compare only between sites with like neighbours, and to about 0.03 electron. In our tests an imbalance of under 0.2 electron followed the gradient poorly.", "The remaining notes are on the crystal's structure and ground state.", "The crystal lies 58 meV per atom above another structure of this formula, a measured one (COD 1537367) in space group I-4."]}, "run_times": {"this_property": ["r²SCAN single point with electric field gradients (14 atoms, 5×5×5 k-mesh): 8 s on 4 vCPUs (AMD EPYC).", "r²SCAN single point (14 atoms, 5×5×5 k-mesh): 11 s on 4 vCPUs (AMD EPYC).", "Together these used 76 vCPU-seconds."]}}